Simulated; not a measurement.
{"formula": "La3Rh2(CN)2N", "space_group": "I4/mmm", "property": "relaxed structure and formation energy", "method": {"name": "r²SCAN", "program": "dft", "known_error": "On compounds other than oxides and halides in our tests, it missed measured formation enthalpies by 0.06 eV per atom and volumes by 1.6% on average. Its competing phases and elements may have used any of our builds. Put on one zero, their energies agreed within 0.13 meV per atom in nine of ten, but about one magnetic run in fifty ended in another state."}, "notes": ["A learned potential took the relaxation's first steps, and DFT finished it. No distortion of lower symmetry was looked for, except any that an order of spins or orbitals brings, so the crystal may be unstable against one.", "The hull is built from a list of measured and predicted phases of these elements, in the same method. Most of those were relaxed by a learned potential and then loosely by DFT, which in a few left the potential's cell as it was.", "In our tests the cohesive energies of 22 transition metals missed by 0.4 eV per atom on average, and a compound carries its elements' errors in proportion.", "The states at the Fermi level are averaged over about 0.1 eV.", "A label such as La1 counts that element's sites, in the structure's order.", "Our list of phases has no other structure of this formula, so none was compared."], "structure": {"cell": {"a": 3.787, "c": 20.308}, "sites": [["La", "2a", 0, 0, 0], ["La", "4e", 0, 0, 0.3726], ["Rh", "4d", 0, 0.5, 0.25], ["C", "4e", 0, 0, 0.1919], ["N", "2b", 0, 0, 0.5], ["N", "4e", 0, 0, 0.1248]], "relaxed_in": "r²SCAN", "before_relaxation": {"source": "a calculated one from the Open Quantum Materials Database", "space_group": "I4/mmm", "cell": {"a": 3.792, "c": 20.271}, "sites": [["La", "2a", 0, 0, 0], ["La", "4e", 0, 0, 0.3736], ["Rh", "4d", 0, 0.5, 0.25], ["C", "4e", 0, 0, 0.192], ["N", "2b", 0, 0, 0.5], ["N", "4e", 0, 0, 0.1246]]}}, "values": {"formation_energy_eV_per_atom": -0.906, "energy_above_hull_meV_per_atom": 27, "cohesive_energy_eV_per_atom": 6.13, "band_gap_eV": 0.0, "states_at_fermi_level_per_eV_per_atom": 0.23, "unenhanced_sommerfeld_coefficient_mJ_per_K2_per_mol_of_atoms": 0.53, "density_g_per_cm3": 7.85, "volume_Å3_per_atom": 14.56, "magnetic_order": "none", "dimensions_of_bonding": 3, "is_polar": false, "nearest_neighbours_Å": {"C–N": 1.36, "Rh–C": 2.23, "La–N": 2.53}, "neighbours": {"La1": "6 N (2 at 2.53 and 4 at 2.68 Å) and 12 La (8 at 3.72 and 4 at 3.79 Å) [LaN₆ octahedron]", "La2": "5 N (1 at 2.59 and 4 at 2.68 Å), 4 C at 2.98 Å, 4 Rh at 3.13 Å and 8 La (4 at 3.72 and 4 at 3.79 Å) [1 more C at 3.67 Å]", "Rh": "4 C at 2.23 Å, 4 Rh at 2.68 Å and 4 La at 3.13 Å [RhC₄ tetrahedron, angles 106 to 116°]", "C": "1 N at 1.36 Å, 4 Rh at 2.23 Å and 4 La at 2.98 Å", "N1": "6 La (2 at 2.59 and 4 at 2.68 Å)", "N2": "1 C at 1.36 Å and 5 La (1 at 2.53 and 4 at 2.68 Å)"}, "lowest_mixture_of_other_formulas": [{"formula": "LaN", "space_group": "I4mm", "share_of_atoms": 0.3, "formation_energy_eV_per_atom": -1.531, "structure_is_from": "our own calculations"}, {"formula": "LaRh2", "space_group": "Fd-3m", "share_of_atoms": 0.3, "formation_energy_eV_per_atom": -0.731, "structure_is_from": "the Materials Project"}, {"formula": "La2(CN2)3", "space_group": "C2/m", "share_of_atoms": 0.275, "formation_energy_eV_per_atom": -0.923, "structure_is_by_analogy": true}, {"formula": "C", "share_of_atoms": 0.125}], "energy_above_that_mixture_meV_per_atom": 27}, "notes_on_the_results": {"notes": ["Through its 6 N, La1 shares edges with 12 La, and corners with 4 La (La–N–La 180°). Through its 5 N, La2 shares edges with 8 La, and corners with 5 La (La–N–La 178 to 180°). That count leaves out Rh and C.", "The formation energy is relative to double hcp La, fcc Rh, graphite and N₂ molecules.", "The LaN in the mixture lies 12 meV per atom below a measured form, which is in space group Fm-3m (COD 1537959).", "No lower state came from starting with parallel spins.", "Its electrons could fill whole bands, but these overlap the next by at least 1.96 eV."]}, "run_times": {"relaxation_and_ground_state": ["The learned potential PET-MAD, first guess at the structure, which DFT may not use (10 atoms): 10 s on 4 vCPUs (AMD EPYC).", "r²SCAN single point, 5 runs (10 atoms): from 8 s (243 k-points, light settings) to 16 s (243 k-points, spin-polarised, light settings) on 4 vCPUs, summing to 58 s.", "r²SCAN relaxation (10 atoms, 256 k-points, 5 steps): 16 s on 4 vCPUs (AMD EPYC).", "r²SCAN single point with band energies (10 atoms, 288 k-points, bands at 157 k-points): 7 s on 16 vCPUs (AMD EPYC).", "Together these used 7.5 vCPU-minutes."]}}